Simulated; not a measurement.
{"formula": "ZrVO4", "space_group": "P2_1/c", "property": "infrared spectrum", "method": {"name": "r²SCAN+U (U = 1 eV on V), from the harmonic vibrations at Γ and the Born charges, with those charges from Berry phases, and with the electronic permittivity in HSE06", "program": "dft", "known_error": "In our tests of r²SCAN on 200 measured infrared and Raman lines of 41 crystals, half of the frequencies were within 1.6% and nine in ten within 7%, soft ones worst, but no intensity was compared with a measurement; none of those tests was on a magnet."}, "notes": ["In our tests HSE06's electronic permittivity was 5% below the measured one in MnO, and 7 to 25% below PBEsol+U's in four oxides.", "By symmetry, the optical modes are 6Ag + 6Bg, seen in Raman spectra alone; and 11Au + 10Bu, seen in infrared spectra alone.", "Only a few kinds of bond are examined in naming a mode's motion, so it may also stretch others.", "The lines are at their harmonic, transverse frequencies, and a negative one is imaginary. Stability away from Γ wasn't calculated. Intensities are areas, averaged over directions and for a mole of the formula as it's written. A relative one has the largest as 100, and is null where symmetry forbids the line. Brackets give the direction of the field that is absorbed. Only the main shares of the kinetic energy are given.", "The remaining notes are on the crystal's structure and ground state.", "r²SCAN+U can choose the wrong magnetic order, or give one to a crystal that really has none.", "A U can give moments to a compound with one d electron that really has none, as it does the metal SrVO₃, and VO₂, whose ions really pair."], "caution": "Some of these results are doubtful; see the notes after them.", "values": {"infrared_active_lines": 21, "strongest_line_cm-1": null, "as_calculated_for_the_unstable_structure": {"strongest_line_cm-1": null, "its_intensity_km_per_mol": null, "total_intensity_km_per_mol": 12975, "highest_polar_longitudinal_frequency_cm-1": 828, "lines": [{"frequency_cm-1": -212, "symmetry": "Bu (⊥ b)", "relative_intensity": 100, "raman_active": false, "kinetic_energy": "V 47%, O 46%", "motion": "stretches V–O"}, {"frequency_cm-1": -192, "symmetry": "Au (∥ b)", "relative_intensity": 94, "raman_active": false, "kinetic_energy": "V 49%, O 39%", "motion": "stretches V–O"}, {"frequency_cm-1": 65, "symmetry": "Au (∥ b)", "relative_intensity": 0, "raman_active": false, "kinetic_energy": "Zr 67%, V 30%"}, {"frequency_cm-1": 79, "symmetry": "Bu (⊥ b)", "relative_intensity": 23, "raman_active": false, "kinetic_energy": "Zr 52%, V 30%, O 18%"}, {"frequency_cm-1": 135, "symmetry": "Ag", "relative_intensity": null, "raman_active": true, "kinetic_energy": "O 100%"}, {"frequency_cm-1": 142, "symmetry": "Au (∥ b)", "relative_intensity": 1, "raman_active": false, "kinetic_energy": "Zr 61%, V 25%"}, {"frequency_cm-1": 158, "symmetry": "Bu (⊥ b)", "relative_intensity": 22, "raman_active": false, "kinetic_energy": "Zr 44%, O 40%, V 17%"}, {"frequency_cm-1": 177, "symmetry": "Au (∥ b)", "relative_intensity": 9, "raman_active": false, "kinetic_energy": "O 57%, Zr 27%, V 16%"}, {"frequency_cm-1": 197, "symmetry": "Bu (⊥ b)", "relative_intensity": 25, "raman_active": false, "kinetic_energy": "O 66%, Zr 28%"}, {"frequency_cm-1": 229, "symmetry": "Au (∥ b)", "relative_intensity": 14, "raman_active": false, "kinetic_energy": "O 67%, Zr 25%"}, {"frequency_cm-1": 269, "symmetry": "Bu (⊥ b)", "relative_intensity": 44, "raman_active": false, "kinetic_energy": "O 73%, Zr 24%"}, {"frequency_cm-1": 279, "symmetry": "Ag", "relative_intensity": null, "raman_active": true, "kinetic_energy": "O 100%"}, {"frequency_cm-1": 285, "symmetry": "Bg", "relative_intensity": null, "raman_active": true, "kinetic_energy": "O 100%"}, {"frequency_cm-1": 318, "symmetry": "Au (∥ b)", "relative_intensity": 5, "raman_active": false, "kinetic_energy": "O 53%, V 37%", "motion": "stretches V–O"}, {"frequency_cm-1": 355, "symmetry": "Bu (⊥ b)", "relative_intensity": 22, "raman_active": false, "kinetic_energy": "V 53%, O 28%, Zr 19%"}, {"frequency_cm-1": 374, "symmetry": "Au (∥ b)", "relative_intensity": 3, "raman_active": false, "kinetic_energy": "O 52%, V 26%, Zr 22%"}, {"frequency_cm-1": 393, "symmetry": "Bu (⊥ b)", "relative_intensity": 6, "raman_active": false, "kinetic_energy": "V 56%, O 29%, Zr 15%"}, {"frequency_cm-1": 404, "symmetry": "Ag", "relative_intensity": null, "raman_active": true, "kinetic_energy": "O 100%", "motion": "stretches V–O"}, {"frequency_cm-1": 409, "symmetry": "Bg", "relative_intensity": null, "raman_active": true, "kinetic_energy": "O 100%"}, {"frequency_cm-1": 415, "symmetry": "Au (∥ b)", "relative_intensity": 0, "raman_active": false, "kinetic_energy": "O 50%, V 41%"}, {"frequency_cm-1": 434, "symmetry": "Bu (⊥ b)", "relative_intensity": 8, "raman_active": false, "kinetic_energy": "O 88%"}, {"frequency_cm-1": 435, "symmetry": "Bg", "relative_intensity": null, "raman_active": true, "kinetic_energy": "O 100%"}, {"frequency_cm-1": 449, "symmetry": "Au (∥ b)", "relative_intensity": 4, "raman_active": false, "kinetic_energy": "O 82%"}, {"frequency_cm-1": 461, "symmetry": "Ag", "relative_intensity": null, "raman_active": true, "kinetic_energy": "O 100%"}, {"frequency_cm-1": 475, "symmetry": "Bu (⊥ b)", "relative_intensity": 32, "raman_active": false, "kinetic_energy": "O 55%, V 31%"}, {"frequency_cm-1": 488, "symmetry": "Au (∥ b)", "relative_intensity": 26, "raman_active": false, "kinetic_energy": "O 59%, V 33%", "motion": "stretches V–O"}, {"frequency_cm-1": 496, "symmetry": "Bg", "relative_intensity": null, "raman_active": true, "kinetic_energy": "O 100%", "motion": "stretches V–O"}, {"frequency_cm-1": 550, "symmetry": "Au (∥ b)", "relative_intensity": 11, "raman_active": false, "kinetic_energy": "O 92%"}, {"frequency_cm-1": 551, "symmetry": "Bu (⊥ b)", "relative_intensity": 12, "raman_active": false, "kinetic_energy": "O 95%"}, {"frequency_cm-1": 582, "symmetry": "Ag", "relative_intensity": null, "raman_active": true, "kinetic_energy": "O 100%"}, {"frequency_cm-1": 652, "symmetry": "Bg", "relative_intensity": null, "raman_active": true, "kinetic_energy": "O 100%", "motion": "stretches V–O"}, {"frequency_cm-1": 684, "symmetry": "Ag", "relative_intensity": null, "raman_active": true, "kinetic_energy": "O 100%", "motion": "stretches V–O"}, {"frequency_cm-1": 794, "symmetry": "Bg", "relative_intensity": null, "raman_active": true, "kinetic_energy": "O 100%", "motion": "stretches V–O"}]}}, "structure": {"cell": {"a": 5.568, "b": 4.684, "c": 5.591, "beta": 111.69}, "sites": [["Zr", "2a", 0, 0, 0], ["V", "2d", 0.5, 0, 0.5], ["O", "4e", 0.1617, 0.1743, 0.3641], ["O", "4e", 0.3677, 0.7141, 0.66]], "relaxed_in": "r²SCAN+U (U = 1 eV on V)", "starting_structure": "a calculated one from the Alexandria database"}, "ground_state": {"method": "r²SCAN+U", "program": "dft", "energy_above_hull_meV_per_atom": 92, "magnetic_order": "antiferromagnetic"}, "notes_on_the_results": {"notes": ["The mode at 212i cm⁻¹ would give the strongest line if its frequency were real. The second strongest line, at 192i cm⁻¹, is 94% as strong as the strongest, so a small error could make them change places. No line or strength counts as a value, since the structure is unstable.", "The Born charges, as means over directions and each element's atoms, are 6.30 for Zr, 6.46 for V and −3.19 for O. A line's dipole needn't follow from the mean Born charges, since their principal values run from 5.25 to 8.36 for V and from −5.67 to −1.40 for O.", "An imaginary frequency means that in r²SCAN+U the crystal would distort along that vibration. Moving the atoms along the vibration at 212i cm⁻¹ would lower the space group to Pc.", "The remaining notes are on the crystal's structure and ground state.", "Another structure of this formula, one from Alexandria in space group P2/c, lies 86 meV per atom below the crystal."]}, "run_times": {"this_property": ["r²SCAN+U finite-difference Γ-point phonons with their ground state (24 atoms, 105 k-points, spin-polarised): 40 min on 16 vCPUs (Intel Xeon).", "r²SCAN+U single point with Berry-phase polarisation, 19 runs (24 atoms, 224 k-points, spin-polarised): 43 s to 3.4 min each on 16 vCPUs (Intel Xeon), summing to 47 min.", "HSE06 single point (24 atoms, 36 k-points, spin-polarised): 9.8 min on 16 vCPUs (Intel Xeon).", "HSE06 DFPT permittivity and Born charges with their ground state (24 atoms, 36 k-points, further k-points of its own for the field's response, spin-polarised): 15 min on 32 vCPUs (Intel Xeon).", "Together these used 34 vCPU-hours."]}}